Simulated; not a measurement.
{"formula": "MnGa4", "space_group": "Im-3m", "property": "relaxed structure and formation energy", "method": {"name": "r²SCAN", "program": "dft", "known_error": "On magnetic metals in our tests, it missed measured formation enthalpies by 0.08 eV per atom and volumes by 2% on average."}, "notes": ["A learned potential took the relaxation's first steps, and DFT finished it. No distortion of lower symmetry was looked for, except any that an order of spins or orbitals brings, so the crystal may be unstable against one.", "The hull is built from a list of measured and predicted phases of these elements, in the same method. Most of those were relaxed by a learned potential and then loosely by DFT, which in a few left the potential's cell as it was.", "In our tests the cohesive energies of 22 transition metals missed by 0.4 eV per atom on average, and a compound carries its elements' errors in proportion.", "The states at the Fermi level are averaged over about 0.1 eV.", "The formation energy is relative to antiferromagnetic δ-Mn (lower in r²SCAN than its usual form) and α-Ga.", "Our list of phases has no other structure of this formula, so none was compared.", "r²SCAN can give a metal moments that are too large, or that the real one lacks, and can choose the wrong order."], "caution": "Some of these results are doubtful; see the notes after them.", "values": {"formation_energy_eV_per_atom": -0.14, "energy_above_hull_meV_per_atom": 0, "cohesive_energy_eV_per_atom": 3.06, "band_gap_eV": 0.0, "states_at_fermi_level_per_eV_per_atom": 0.22, "unenhanced_sommerfeld_coefficient_mJ_per_K2_per_mol_of_atoms": 0.52, "density_g_per_cm3": 6.42, "volume_Å3_per_atom": 17.27, "magnetic_order": "antiferromagnetic", "kind_of_order_is_decided_in_this_method": true, "net_moment_μB_per_formula_unit": 0.0, "dimensions_of_bonding": 3, "is_polar": false, "nearest_neighbours_Å": {"Mn–Ga": 2.41}, "neighbours": {"Mn": "8 Ga at 2.41 Å [cube]", "Ga": "2 Mn at 2.41 Å (180° apart) and 6 Ga at 2.78 Å"}, "lowest_mixture_of_other_formulas": [{"formula": "Mn2Ga5", "space_group": "P4/mbm", "share_of_atoms": 0.7, "formation_energy_eV_per_atom": -0.149, "structure_is_from": "the Materials Project"}, {"formula": "Ga", "share_of_atoms": 0.3}], "energy_above_that_mixture_meV_per_atom": -36}, "measured": ["The measured magnetic order is antiferromagnetic, with antiparallel moments at the cell's corners and centre, at 1.5 K, by neutron powder diffraction (Verchenko et al., arXiv:1802.03256, 2018).", "The measured ordered moment of its Mn atoms is 0.8 μB, at 1.5 K, by neutron powder diffraction, on a polycrystal (Verchenko et al., arXiv:1802.03256, 2018).", "The measured Néel temperature is 393 K, by magnetic susceptibility, on several crystals glued together (Verchenko et al., arXiv:1802.03256, 2018).", "The measured Debye temperature is 389 K, from the low-temperature heat capacity, on several crystals glued together (Verchenko et al., arXiv:1802.03256, 2018).", "The measured Sommerfeld coefficient is 9.15 mJ/K² per mole of formula units, at low temperatures, by relaxation calorimetry, on several crystals glued together (Verchenko et al., arXiv:1802.03256, 2018).", "A real order can be non-collinear, or repeat over a longer distance than any of the few arrangements that are calculated.", "An ordered moment that is measured by neutrons includes the orbital part, and in an antiferromagnet is lowered by zero-point fluctuations of the spins, while a calculated one is the spin within a sphere.", "Measured: Sommerfeld coefficient 1.83 mJ/(K² mol of atoms) (at low temperatures, by relaxation calorimetry, on several crystals glued together)."], "structure": {"cell": {"a": 5.568}, "sites": [["Mn", "2a", 0, 0, 0], ["Ga", "8c", 0.25, 0.25, 0.25]], "relaxed_in": "r²SCAN", "before_relaxation": {"source": "a calculated one from the Materials Project", "space_group": "Im-3m", "cell": {"a": 5.544}, "sites": [["Mn", "2a", 0, 0, 0], ["Ga", "8c", 0.25, 0.25, 0.25]]}}, "notes_on_the_results": {"notes": ["One compound that might be among its lowest competing phases, Mn₆Ga₂₉ (from the Materials Project, space group P-1, with 70 atoms in its primitive cell), went uncalculated, so the energy above the hull may be too low.", "The relaxed crystal is itself among the listed phases, one from the Materials Project, and the Materials Project or the COD lists a sample in its space group."]}, "run_times": {"relaxation_and_ground_state": ["r²SCAN single point, 13 runs: from 5 s (5 atoms, 8×8×8 k-mesh, light settings) to 60 s (10 atoms, 500 k-points, spin-polarised) on 4 vCPUs (AMD EPYC), summing to 5.5 min.", "r²SCAN relaxation, 2 runs (5 atoms, 8×8×8 k-mesh, spin-polarised, 4 steps): 35 to 58 s each on 4 vCPUs (AMD EPYC).", "r²SCAN relaxation, 2 runs (10 atoms, spin-polarised): 46 s (256 k-points, 4 steps) and 2.0 min (240 k-points, 8 steps) on 16 vCPUs (AMD EPYC).", "r²SCAN single point with band energies (10 atoms, 500 k-points, bands at 68 k-points, spin-polarised): 24 s on 16 vCPUs (AMD EPYC).", "Together these used 79 vCPU-minutes."]}}